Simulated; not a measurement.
{"formula": "LaCuTeS", "space_group": "R-3m", "property": "effective masses", "method": {"name": "r²SCAN+rVV10 without spin–orbit coupling or phonons, as the bare bands' conductivity masses, averaged over each edge's carriers at 300 K", "program": "The DFT code and BoltzTraP2 26.3.1", "known_error": "In our tests against HSE06 with spin–orbit coupling, r²SCAN's mean masses were 8% off for the electrons of 12 semiconductors and 13% off for the holes of nine, which were mostly too light."}, "notes": ["A carrier's mass is the harmonic mean over directions.", "The distance to the next band is the least at one k-point, among the states within 0.1 eV of the edge.", "Spin–orbit coupling on its heavy atoms can change the masses markedly.", "Coordinates of k are in the reciprocal axes of the conventional cell.", "The remaining notes are on the crystal's structure and ground state.", "r²SCAN+rVV10 puts Cu's and Ag's filled d levels too high, so such a compound's gap is typically 0.6 to 1.1 eV too narrow, and can close.", "With spin–orbit coupling a gap in r²SCAN+rVV10 is usually too narrow, so it needn't be nearer the real one than the gap without."], "structure": {"cell": {"a": 4.542, "c": 34.372}, "sites": [["La", "6c", 0, 0, 0.1103], ["Cu", "6c", 0, 0, 0.302], ["Te", "6c", 0, 0, 0.3807], ["S", "6c", 0, 0, 0.1968]], "relaxed_in": "r²SCAN+rVV10", "starting_structure": "a calculated one from the Alexandria database"}, "values": {"electron_mass_mₑ": 0.32, "electron_masses_by_direction_mₑ": {"in the ab plane": 0.22, "along c": 2.1}, "electron_density_of_states_mass_mₑ": 0.43, "effective_density_of_conduction_states_at_300_K_per_cm3": 7.1e+18, "conduction_bottom_at": "zone-boundary point k = (0, 0, 1.5)", "distance_to_the_next_conduction_band_eV": 0.68, "hole_mass_mₑ": 0.83, "hole_masses_by_direction_mₑ": {"in the ab plane": 0.56, "along c": 12}, "hole_density_of_states_mass_mₑ": 2.5, "effective_density_of_valence_states_at_300_K_per_cm3": 9.9e+19, "valence_top_at": "near k = (0, 0.02, 0.69)", "distance_to_the_next_valence_band_eV": 0.0}, "ground_state": {"method": "r²SCAN+rVV10", "program": "dft", "energy_above_hull_meV_per_atom": 112, "magnetic_order": "none"}, "notes_on_the_results": {"notes": ["The valence band comes within 0.02 eV of its top at the zone-boundary point k = (0, 0, 1.5) too.", "The remaining notes are on the crystal's structure and ground state.", "The crystal lies 112 meV per atom above another structure of this formula, a measured one (COD 4322569) in space group P2_1/c."]}, "run_times": {"this_property": ["r²SCAN+rVV10 single point with band energies, 2 runs (8 atoms, 121 k-points): 8 s (bands at 1 k-point) and 12 s (bands at 42 k-points) on 4 vCPUs (AMD EPYC).", "r²SCAN+rVV10 single point with band energies, 5 runs (8 atoms, 121 k-points): from 6 s (bands at 130 k-points) to 16 s (bands at 320 k-points) on 16 vCPUs (AMD EPYC), summing to 56 s.", "BoltzTraP2, band interpolation and Boltzmann transport (8 atoms, 6 bands, 425 irreducible k-points): 23 s on 4 vCPUs (AMD EPYC).", "Together these used 18 vCPU-minutes."]}}